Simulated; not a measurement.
{"formula": "Mg2Cd3Se5", "space_group": "I-4m2", "property": "infrared spectrum", "method": {"name": "r²SCAN+rVV10, from the harmonic vibrations at Γ and the Born charges, with the response to a field in r²SCAN", "program": "dft", "known_error": "In our tests of r²SCAN on 200 measured infrared and Raman lines of 41 crystals, half of the frequencies were within 1.6% and nine in ten within 7%, soft ones worst, but no intensity was compared with a measurement."}, "notes": ["By symmetry, the optical modes are 4A1, seen in Raman spectra alone; and 5B2 + 9E, seen in both Raman and infrared spectra.", "The lines are at their harmonic, transverse frequencies. Stability away from Γ wasn't calculated. Only some are described one by one, mostly the strongest. Intensities are areas, averaged over directions and for a mole of the formula as it's written. A relative one has the largest as 100, and is null where symmetry forbids the line. Brackets give the direction of the field that is absorbed. Only the main shares of the kinetic energy are given. A line with no motion named may still stretch bonds.", "The remaining notes are on the crystal's structure and ground state.", "The gap in r²SCAN+rVV10 is typically 20 to 30% too narrow, by our tests."], "values": {"infrared_active_lines": 14, "strongest_line_cm-1": 280, "its_intensity_km_per_mol": 726, "total_intensity_km_per_mol": 2059, "highest_polar_longitudinal_frequency_cm-1": 320, "lines": [{"frequency_cm-1": 36, "symmetry": "E (⊥ c)", "relative_intensity": 0, "raman_active": true, "kinetic_energy": "Cd 64%, Se 35%"}, {"frequency_cm-1": 150, "symmetry": "B2 (∥ c)", "relative_intensity": 14, "raman_active": true, "kinetic_energy": "Se 60%, Cd 37%", "motion": "stretches Cd–Se"}, {"frequency_cm-1": 171, "symmetry": "E (⊥ c)", "relative_intensity": 40, "raman_active": true, "kinetic_energy": "Se 65%, Cd 35%", "motion": "stretches Cd–Se"}, {"frequency_cm-1": 174, "symmetry": "E (⊥ c)", "relative_intensity": 38, "raman_active": true, "kinetic_energy": "Se 68%, Cd 32%", "motion": "stretches Cd–Se"}, {"frequency_cm-1": 181, "symmetry": "B2 (∥ c)", "relative_intensity": 24, "raman_active": true, "kinetic_energy": "Se 78%, Cd 21%", "motion": "stretches Cd–Se"}, {"frequency_cm-1": 202, "symmetry": "B2 (∥ c)", "relative_intensity": 4, "raman_active": true, "kinetic_energy": "Se 59%, Cd 40%", "motion": "stretches Cd–Se"}, {"frequency_cm-1": 279, "symmetry": "E (⊥ c)", "relative_intensity": 3, "raman_active": true, "kinetic_energy": "Mg 76%, Se 24%", "motion": "stretches Mg–Se"}, {"frequency_cm-1": 280, "symmetry": "E (⊥ c)", "relative_intensity": 100, "raman_active": true, "kinetic_energy": "Mg 76%, Se 24%", "motion": "stretches Mg–Se"}, {"frequency_cm-1": 293, "symmetry": "B2 (∥ c)", "relative_intensity": 57, "raman_active": true, "kinetic_energy": "Mg 87%", "motion": "stretches Mg–Se"}, {"frequency_cm-1": 320, "symmetry": "A1", "relative_intensity": null, "raman_active": true, "kinetic_energy": "Mg 84%, Se 16%", "motion": "stretches Mg–Se"}], "all_absorbing_lines_cm-1": [36, 38, 59, 60, 70, 150, 171, 174, 180, 181, 202, 279, 280, 293], "their_relative_intensities": [0, 0, 0, 1, 0, 14, 40, 38, 2, 24, 4, 3, 100, 57]}, "structure": {"cell": {"a": 4.27, "c": 30.065}, "sites": [["Mg", "4e", 0, 0, 0.4008], ["Cd", "2a", 0, 0, 0], ["Cd", "4e", 0, 0, 0.1984], ["Se", "2c", 0, 0.5, 0.25], ["Se", "4f", 0, 0.5, 0.0519], ["Se", "4f", 0, 0.5, 0.6466]], "relaxed_in": "r²SCAN+rVV10", "starting_structure": "a calculated one, made by putting other elements into a structure from the Materials Project or the Crystallography Open Database and relaxing it with the learned potential PET-OMat"}, "ground_state": {"method": "r²SCAN+rVV10", "program": "dft", "energy_above_hull_meV_per_atom": 12, "magnetic_order": "none"}, "notes_on_the_results": {"notes": ["The Born charges, as means over directions and each element's atoms, are 1.93 for Mg, 2.16 for Cd and −2.07 for Se."]}, "run_times": {"this_property": ["r²SCAN+rVV10 finite-difference Γ-point phonons with their ground state (10 atoms, 81 k-points): 5.5 min on 16 vCPUs (AMD EPYC).", "r²SCAN DFPT permittivity and Born charges with their ground state (10 atoms, 81 k-points, 400-point k-mesh for the field's response in a reduced basis): 5.5 min on 16 vCPUs (Intel Xeon).", "Together these used 2.9 vCPU-hours."]}}